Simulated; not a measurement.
{"formula": "Cs3CuMn2Cl9", "space_group": "C2/m", "property": "electric field gradients and quadrupole couplings", "method": {"name": "r²SCAN+U+rVV10 (U = 1.7 eV on Mn)", "program": "dft", "known_error": "In our tests on 74 crystals, none a known magnet or with a U, 83 quadrupole couplings lay typically 10% from the measured ones, but small ones can be far off, and in four salts with nearly degenerate d orbitals Fe's Mössbauer splittings were mostly 1.6 to 3 times too large."}, "notes": ["The gradients are for atoms at rest. Vzz is the tensor's principal value of largest size. A coupling is the size of eQVzz/h, for the isotope's tabulated quadrupole moment Q (Stone, IAEA, INDC(NDS)-0833, 2021). A site's number counts its element's sites in the structure's order.", "The gradients are those of the magnetic state, whose order, uneven filling of the orbitals or slight distortion can give a site a gradient or an asymmetry that the structure's symmetry forbids. Where it makes a site's atoms differ, the largest is given. An NQR line leaves out the hyperfine field of that order, which would split it.", "The remaining notes are on the crystal's structure and ground state.", "r²SCAN binds monovalent Cu in halides too weakly against divalent Cu and the metal, by 0.3 to 0.5 eV for each Cu atom in our tests against measurement. So it makes the real CuCl, CuBr and CuI unstable, and halides with less Cu too stable.", "r²SCAN+U+rVV10 can choose the wrong magnetic order, or give one to a crystal that really has none."], "caution": "The crystal's structure or ground state is in some doubt; see the notes after the results.", "values": {"sites": {"Cs1": {"Vzz_1e21_V_per_m2": -0.43, "asymmetry": 0.29, "isotope": "133Cs", "quadrupole_coupling_size_MHz": 0.035, "highest_NQR_line_MHz": 0.008}, "Cs2": {"Vzz_1e21_V_per_m2": 1.35, "asymmetry": 0.02, "isotope": "133Cs", "quadrupole_coupling_size_MHz": 0.112, "highest_NQR_line_MHz": 0.024}, "Cu": {"Vzz_1e21_V_per_m2": -14.1, "asymmetry": 0.01, "Vzz_axis": "at 89° to its shortest bond (to Cl)", "isotope": "63Cu", "quadrupole_coupling_size_MHz": 74.8, "highest_NQR_line_MHz": 37.4}, "Mn": {"Vzz_1e21_V_per_m2": -2.0, "asymmetry": 0.07, "isotope": "55Mn", "quadrupole_coupling_size_MHz": 15.9, "highest_NQR_line_MHz": 4.78}, "Cl1": {"Vzz_1e21_V_per_m2": 12.0, "asymmetry": 0.01, "isotope": "35Cl", "quadrupole_coupling_size_MHz": 23.6, "highest_NQR_line_MHz": 11.8}, "Cl2": {"Vzz_1e21_V_per_m2": 11.0, "asymmetry": 0.02, "isotope": "35Cl", "quadrupole_coupling_size_MHz": 21.7, "highest_NQR_line_MHz": 10.9}, "Cl3": {"Vzz_1e21_V_per_m2": 10.0, "asymmetry": 0.01, "isotope": "35Cl", "quadrupole_coupling_size_MHz": 19.8, "highest_NQR_line_MHz": 9.91}, "Cl4": {"Vzz_1e21_V_per_m2": 16.6, "asymmetry": 0.06, "isotope": "35Cl", "quadrupole_coupling_size_MHz": 32.8, "highest_NQR_line_MHz": 16.4}}}, "structure": {"cell": {"a": 12.5, "b": 7.022, "c": 8.732, "beta": 92.18}, "sites": [["Cs", "2a", 0, 0, 0], ["Cs", "4i", 0.3304, 0, 0.666], ["Cu", "2c", 0, 0, 0.5], ["Mn", "4i", 0.3364, 0, 0.1711], ["Cl", "2b", 0, 0.5, 0], ["Cl", "4e", 0.25, 0.25, 0], ["Cl", "4i", 0.1811, 0, 0.3293], ["Cl", "8j", 0.0747, 0.2384, 0.6611]], "relaxed_in": "r²SCAN+U+rVV10 (U = 1.7 eV on Mn)", "starting_structure": "a calculated one from the Alexandria database"}, "ground_state": {"method": "r²SCAN+U+rVV10", "program": "dft", "energy_above_hull_meV_per_atom": 15, "magnetic_order": "antiferromagnetic"}, "notes_on_the_results": {"notes": ["By Löwdin's projections, Cu's d orbitals hold 9.48 electrons, and dxy + dx²−y² − (dxz + dyz)/2 − dz² is −0.46, with z along the axis of Vzz. These counts move charge from anions to cations, so they compare only between sites with like neighbours, and to about 0.03 electron. A positive imbalance makes Vzz more positive, but uneven p orbitals, which aren't counted, often outweigh it.", "The remaining notes are on the crystal's structure and ground state.", "The crystal's relaxation began in space group P-3m1 with 15 atoms in the primitive cell, and didn't keep that symmetry.", "Against the structure on which the magnetic orders were first compared, the lowest one's relaxation strains the crystal by up to 3.1% and shifts atoms by up to 0.21 Å.", "The electrons with a U may settle in several states, and this is the lowest that a search found in this cell.", "The crystal has moments on Cu, which has no U, and in our tests on such compounds the gap in r²SCAN+U+rVV10 was typically a third of HSE06's."]}, "run_times": {"this_property": ["r²SCAN+U+rVV10 single point with electric field gradients (30 atoms, 144 k-points, spin-polarised): 2.6 min on 16 vCPUs (Intel Xeon).", "r²SCAN+U+rVV10 single point (30 atoms, 144 k-points, spin-polarised): 2.4 min on 16 vCPUs (Intel Xeon).", "Together these used 79 vCPU-minutes."]}}